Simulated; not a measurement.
{"formula": "GdLuO3", "space_group": "Pnma", "property": "surface energy and band edges", "of": {"face": "(0 1 0)", "terminations": ["O, with Lu at 0.61 Å beneath it as cut", "GdO, with O at 1.45 Å beneath it as cut"]}, "method": {"name": "r²SCAN on a slab", "program": "dft"}, "notes": ["The cut breaks 18.0 Gd–O (2.27 to 3.03 Å) and 6.0 Lu–O (2.25 Å) bonds per nm², for the two new faces together.", "The slab's two sides differ, so its energy and stress are their means, and any pair of numbers is in the order of the terminations.", "The slab is bare and stoichiometric. A learned potential (PET-OMat, with Tb for Gd) chose its cut.", "The remaining notes are on the crystal's structure and ground state.", "The gap in r²SCAN is typically 20 to 30% too narrow, by our tests.", "r²SCAN can choose the wrong magnetic order, or give one to a crystal that really has none."], "caution": "Some of these results are doubtful; see the notes after them.", "structure": {"cell": {"a": 5.905, "b": 8.263, "c": 5.632}, "sites": [["Gd", "4c", 0.0563, 0.25, 0.4805], ["Lu", "4a", 0, 0, 0], ["O", "4c", 0.4319, 0.25, 0.6406], ["O", "8d", 0.191, 0.5742, 0.6874]], "relaxed_in": "r²SCAN", "starting_structure": "a calculated one from the Materials Project", "slab": {"atoms": 60, "thickness_A": 24.8, "surface_cell": {"a": 5.63, "b": 5.91, "gamma": 90.0}}}, "values": {"mean_surface_energy_J_per_m2": null, "ionisation_energy_eV": null, "electron_affinity_eV": null}, "ground_state": {"method": "r²SCAN", "program": "dft", "energy_above_hull_meV_per_atom": 46, "magnetic_order": "antiferromagnetic"}, "notes_on_the_results": {"notes": ["As cut, the slab has an electric field inside, from a polar cut or from charge that passes between its sides, and it wasn't relaxed. Another termination of this face needn't have one. Such a field tilts a slab's levels, and makes its energy depend on its thickness. So its figures are unreliable, and none is given as a value.", "The remaining notes are on the crystal's structure and ground state.", "Another structure of this formula, one built by analogy with a form of GdErO₃, in space group C2, lies 35 meV per atom below the crystal."], "on_the_method": {"known_error": "None applies, since it gives no value."}}, "run_times": {"this_property": ["The learned potential PET-OMat, first guess at the structure, which DFT may not use (20 atoms): 11 s on 4 vCPUs (AMD EPYC).", "The learned potential PET-OMat, screening and relaxations of candidate slabs, 6 runs: from 81 s (at most 96 atoms, 1 face) to 8.3 min (at most 96 atoms, 12 faces) on 16 vCPUs (AMD EPYC), summing to 24 min.", "r²SCAN relaxation in a fixed cell (40 atoms, 6 k-points, spin-polarised, cell with vacuum, 5 steps): 42 s on 16 vCPUs (AMD EPYC).", "r²SCAN relaxation in a fixed cell (80 atoms, 4 k-points, spin-polarised, cell with vacuum, 8 steps): 8 s on one H100 GPU.", "r²SCAN single point, 2 runs (spin-polarised): 44 s (20 atoms, 60 k-points) and 3.6 min (40 atoms, 12 k-points, cell with vacuum) on 4 vCPUs (Intel Xeon).", "r²SCAN single point (80 atoms, 4 k-points, spin-polarised, cell with vacuum): 5 s on one H100 GPU.", "r²SCAN single point (40 atoms, 20 k-points, spin-polarised): 21 s on 16 vCPUs (AMD EPYC).", "r²SCAN relaxation in a fixed cell, 4 runs (spin-polarised, cell with vacuum): from 80 s (60 atoms, 6 k-points, 8 steps) to 4.8 min (120 atoms, 4 k-points, 9 steps) on 16 vCPUs (AMD EPYC), summing to 11 min.", "r²SCAN single point, 9 runs (spin-polarised): from 41 s (60 atoms, 6 k-points, cell with vacuum) to 25 min (60 atoms, 100 k-points, cell with vacuum) on 16 vCPUs (AMD EPYC), summing to 39 min.", "r²SCAN single point, 3 runs (spin-polarised): from 47 s (20 atoms, 40 k-points) to 2.0 min (40 atoms, 6 k-points, cell with vacuum) on 4 vCPUs, summing to 3.8 min.", "r²SCAN single point with band energies, 3 runs (spin-polarised, cell with vacuum): from 2.8 min (60 atoms, 12 k-points, bands at 22 k-points) to 7.4 min (100 atoms, 8 k-points, bands at 18 k-points) on 16 vCPUs (AMD EPYC), summing to 15 min.", "r²SCAN single point with band energies, 2 runs (20 atoms, bands at 1 k-point, spin-polarised): 21 s (24 k-points) and 28 s (36 k-points) on 4 vCPUs (AMD EPYC).", "HSE06 single point with band energies (20 atoms, 24 k-points, bands at 1 k-point, spin-polarised): 61 s on 16 vCPUs (AMD EPYC).", "HSE06 single point, 3 runs (spin-polarised, cell with vacuum): from 2.1 min (40 atoms, 6 k-points) to 9.8 min (80 atoms, 4 k-points) on 16 vCPUs (AMD EPYC), summing to 18 min.", "Together these used 30 vCPU-hours and 13 s of an H100.", "These runs were for 4 cuts of its faces together."]}}